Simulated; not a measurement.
{"formula": "Sr2Pd3Sb3", "space_group": "Immm", "property": "electric field gradients and quadrupole couplings", "method": {"name": "r²SCAN+rVV10", "program": "our DFT code", "known_error": "In our tests on 74 crystals, 83 quadrupole couplings of various elements lay typically 10% from the measured ones, and within 25% four times in five, though small ones can be far off."}, "notes": ["The gradients are for atoms at rest. Vzz is the tensor's principal value of largest size. A coupling is the size of eQVzz/h, for the isotope's tabulated quadrupole moment Q (Stone, IAEA, INDC(NDS)-0833, 2021). A site's number counts its element's sites in the structure's order.", "Spin–orbit coupling is left out, which can move the gradients at and beside Sb. In our tests it moved some heavy elements' by next to nothing, and Bi's in Bi₂Se₃ by over half."], "caution": "Some of these results are doubtful; see the notes after them.", "values": {"sites": {"Sr1": {"Vzz_1e21_V_per_m2": 1.57, "asymmetry": 0.26, "isotope": "87Sr", "quadrupole_coupling_size_MHz": 11.6, "highest_NQR_line_MHz": 1.92}, "Sr2": {"Vzz_1e21_V_per_m2": 1.16, "asymmetry": 0.26, "isotope": "87Sr", "quadrupole_coupling_size_MHz": 8.56, "highest_NQR_line_MHz": 1.42}, "Pd1": {"Vzz_1e21_V_per_m2": 3.57, "asymmetry": 0.22, "isotope": "105Pd", "quadrupole_coupling_size_MHz": 57.0, "highest_NQR_line_MHz": 16.9}, "Pd2": {"Vzz_1e21_V_per_m2": 3.38, "asymmetry": 0.28, "isotope": "105Pd", "quadrupole_coupling_size_MHz": 53.9, "highest_NQR_line_MHz": 15.9}, "Pd3": {"Vzz_1e21_V_per_m2": 9.72, "asymmetry": 0.59, "isotope": "105Pd", "quadrupole_coupling_size_MHz": 155, "highest_NQR_line_MHz": 43.9}, "Pd4": {"Vzz_1e21_V_per_m2": null}, "Sb1": {"Vzz_1e21_V_per_m2": 21.1, "asymmetry": 0.05, "Vzz_axis": "along c (towards a neighbouring Sb)", "isotope": "121Sb", "quadrupole_coupling_size_MHz": 278, "highest_NQR_line_MHz": 83.3}, "Sb2": {"Vzz_1e21_V_per_m2": 26.5, "asymmetry": 0.08, "Vzz_axis": "along c (towards a neighbouring Sb)", "isotope": "121Sb", "quadrupole_coupling_size_MHz": 349, "highest_NQR_line_MHz": 104}, "Sb3": {"Vzz_1e21_V_per_m2": 10.4, "asymmetry": 0.38, "Vzz_axis": "along c (towards a neighbouring Pd)", "isotope": "121Sb", "quadrupole_coupling_size_MHz": 137, "highest_NQR_line_MHz": 40.0}}}, "structure": {"cell": {"a": 4.497, "b": 4.615, "c": 37.927}, "sites": [["Sr", "4i", 0, 0, 0.1767], ["Sr", "4j", 0.5, 0, 0.4305], ["Pd", "2a", 0, 0, 0], ["Pd", "2c", 0.5, 0.5, 0], ["Pd", "4j", 0.5, 0, 0.1088], ["Pd", "4j", 0.5, 0, 0.2484], ["Sb", "4i", 0, 0, 0.2857], ["Sb", "4i", 0, 0, 0.3614], ["Sb", "4j", 0.5, 0, 0.0402]], "relaxed_in": "r²SCAN+rVV10", "starting_structure": "a calculated one, made by putting other elements into a structure from the Materials Project or the Crystallography Open Database and relaxing it with the learned potential PET-OMat"}, "ground_state": {"method": "r²SCAN+rVV10", "program": "our DFT code", "energy_above_hull_meV_per_atom": 7, "magnetic_order": "none"}, "notes_on_the_results": {"notes": ["In 10²¹ V/m², Vzz comes out as +0.61 (asymmetry 0.35) at Pd4. That isn't given as a value, since it changes much with the k-points.", "By Löwdin's projections, Sb1's p orbital along the axis of Vzz holds 0.99 electrons, and the two across it 1.25 each on average; Sb2's p orbital along the axis of Vzz holds 1.01 electrons, and the two across it 1.33 each on average; Sb3's p orbital along the axis of Vzz holds 1.09 electrons, and the two across it 1.25 each on average. These counts move charge from anions to cations, so they compare only between sites with like neighbours, and to about 0.03 electron. In our tests such counts followed large changes of a gradient, but not always those of about 10%.", "The gradient at Pd1, Pd2 and Pd3 is what is left of large parts that cancel. In our repeats of gradients over 0.3 × 10²¹ V/m² that passed our other checks, our DFT code's and VASP's sizes differed by over a quarter at 3 of 36 sites of Pd and 12 of 55 of Pt.", "At Sr1, Sr2, Pd1, Pd2 and Pd3, a coarser mesh of k-points may change the gradient by up to a quarter, or by 0.04 × 10²¹ V/m² where it is small."]}, "run_times": {"this_property": ["Our DFT code, r²SCAN+rVV10 single point with electric field gradients, 2 runs (16 atoms): 33 s (484 k-points) and 37 s (256 k-points) on 16 vCPUs.", "Our DFT code, r²SCAN+rVV10 single point (16 atoms, 256 k-points): 40 s on 16 vCPUs (AMD EPYC).", "Together these used 29 vCPU-minutes."]}}